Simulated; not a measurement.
{"formula": "LaRhZnSi2", "space_group": "I-4m2", "property": "optical response and colour of a metal", "method": {"name": "r²SCAN", "program": "dft", "known_error": "In our tests on 21 metals, its reflectance near 633 nm missed the measured one by 4 percentage points in the median, but by 19 to 28 in copper, TiN and AuAl₂, and in an earlier test by 38 in VN."}, "notes": ["The spectrum is that of independent particles, without local fields or spin–orbit coupling. The free electrons' damping isn't calculated, but taken as 0.1 eV. The transitions between bands are smeared by 0.1 eV, and their lifetimes, which would smooth peaks and dips, are left out.", "A reflectance is a flat surface's at normal incidence, and the colour is that of its mirror reflection in daylight. They and ε are means over polarisations. The film is free-standing and has that mean ε, and the sunlight is AM1.5G. The sphere is far smaller than the wavelength, and a value for a range is a mean over photon energy.", "r²SCAN misplaces the f levels of La, so the transitions from or to them are unreliable.", "The lowest plasmon is taken as the first energy at which ε₁ rises through zero with an ε₂ under 2, or under 5 if that zero is sharp. The strongest peak of energy loss can lie far higher. Over 8 eV ε₁ often grazes zero, so the plasmon can be many eV wide, and another zero could have counted. Its energy hasn't been tested against measurement."], "values": {"unscreened_plasma_energy_of_free_electrons_eV": 4.08, "least_unscreened_plasma_energy_over_polarisations_eV": 3.79, "polarisation_of_plasmon_and_onset": "along c", "lowest_plasmon_eV": 15.2, "interband_onset_eV": null, "reflectance_percent": {"450 nm": 48, "550 nm": 47, "633 nm": 46, "650 nm": 47}, "permittivity_at_633_nm": {"ε1": 3.6, "ε2": 16}, "interband_ε2": {"0.5 eV": 39, "0.75 eV": 37, "1 eV": 30, "1.25 eV": 17, "1.5 eV": 17, "2 eV": 15, "3 eV": 12, "5 eV": 9.7}, "colour_CIELAB": {"L*": 74, "a*": -1, "b*": -1, "C*": 2}, "sunlight_absorbed_by_an_opaque_piece_percent": 47, "daylight_through_a_10_nm_film_percent": 27, "width_of_hyperbolic_range_eV": 0.0, "absorption_of_a_small_sphere_in_water_um2_per_um3": {"400 to 700 nm": 16, "700 to 1350 nm": 7.0}, "mean_interband_ε2_from_800_to_2500_nm": 27}, "structure": {"cell": {"a": 4.159, "c": 10.31}, "sites": [["La", "2a", 0, 0, 0], ["Rh", "2c", 0, 0.5, 0.25], ["Zn", "2d", 0, 0.5, 0.75], ["Si", "4e", 0, 0, 0.3797]], "relaxed_in": "r²SCAN", "starting_structure": "a calculated one, made by putting other elements into a structure from the Materials Project or the Crystallography Open Database and relaxing it with the learned potential PET-OMat"}, "ground_state": {"method": "r²SCAN", "program": "dft", "energy_above_hull_meV_per_atom": 34, "magnetic_order": "none"}, "notes_on_the_results": {"notes": ["The free electrons' plasma energy is 4.08 eV (3.8 across c and 4.6 along c). The plasmon is given for light polarised along c, where the crystal conducts best. That polarisation's ε₁ first rises through zero at 1.41 eV, but with an ε₂ of 12 that is too damped to count as a plasmon. The lowest zero that is sharp, or has little loss, is the plasmon at 15.20 eV.", "Up to 8 eV, the mean ε₂ of the transitions between bands has a local peak of 11 at 5.5 eV. For light polarised along c, the ε₂ of the transitions between bands is already over 1 at 0.3 eV, the lowest energy that is looked at, so no onset is given. A clear window, in which it stays under 1 just above the plasmon, is looked for only where the plasmon lies under 5 eV.", "The absorption of a small sphere of it in water has no strong, clear peak between 0.5 and 5 eV, but rises to 42 μm² per μm³ by 5 eV. The sphere's plasmon needs ε₁ near −3.5 and a small ε₂.", "From 2.78 eV to 3.21 eV, ε₁ is negative for one polarisation and positive for another, and that is the widest of several such stretches. But to count as hyperbolic it has to be larger in size than ε₂ in both, and no such range is 0.05 eV wide. Within that stretch it comes nearest at 3.13 eV, where ε is −0.84 + 11i across c and 0.84 + 11i along c."]}, "run_times": {"this_property": ["r²SCAN single point with independent-particle optics (5 atoms, 864 k-points, 69 bands, k·p interpolation between the k-points): 61 s on 4 vCPUs (AMD EPYC)."]}}